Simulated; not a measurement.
{"material": "HfO2 with Ca on 6.25% of the cation sites and compensating vacancies on 3.12% of the O sites, as a (001) film at -2% biaxial strain", "series": ["HfO2 with n Ca on cation sites and n anion vacancies, in a cell of 32 formula units, as a (001) film at -2% strain: the number n changes", "Fluorite oxides with 2 Ca on cation sites and 2 anion vacancies, in a cell of 32 formula units, as a (001) film at -2% strain: the host changes", "HfO2 with 2 X on cation sites and 2 anion vacancies, in a cell of 32 formula units, as a (001) film at -2% strain: the element X changes", "HfO2 with 2 Ca on cation sites and 2 anion vacancies, in a cell of 32 formula units, as a (001) film: the strain changes"], "method": "Plane-wave PAW DFT in our DFT code, with static nuclei, in a neutral periodic cell of 32 formula units, Hf30Ca2O62. Structures were searched with the learned potential PET-MAD, which also proposed the steps, and relaxed on r²SCAN+rVV10's forces at the k-point (¼, ¼, ¼). Values in r²SCAN, PBEsol and LDA are each relaxed again in that functional, on its own lattice, and HSE06's are single points on the r²SCAN+rVV10 structures. Energies, gaps and charges are taken on four k-points that include Γ, after a search for lower electronic states, which also tries spin in the main method, and in the others if the gap is narrow. A gap is between the last filled and the first empty level there, a defect's included. The smooth cutoff is centred at 570 eV, or 510 eV in HSE06. The film is a bulk cell with no surfaces, whose plane is held at this strain from the same composition's stress-free polar phase (positive is tensile). It can stretch and shear out of that plane. The polar phase's long axis is a, its polar and spacer layers alternate along b, and its polar axis is c. Space groups are those of the pure oxides. Each phase was tested for a plateau by relaxing its atoms further, towards 0.001 eV/Å, and then its cell if they moved, and any fall of over 0.5 meV per formula unit was kept. The cations are in one fixed quasi-random arrangement. Coordinations are Hoppe's effective ones, with their weighted bond lengths. PET-MAD tried each compensating vacancy or guest anion on each site in turn, separately in each stress-free phase. With several such vacancies that reaches only a few of their arrangements, so a phase's lowest one may lie several to tens of meV per formula unit under the one that is given. The search for the tetragonal phase leans against forms in which Hf and Zr lose their eighth bond, and of two searches for a sevenfold phase, one that keeps it whole is preferred to one that half collapses. Each rival phase is clamped to the same plane, in the lowest of the orientations that fit it best. The polar phase has the film's named orientation, and is listed again in its own lowest one, which is the fair match for its rivals. Lattices are in the first one's axes. The orientations that are tried follow the pure phase's shape and symmetry, so with dopants or vacancies an untried one can lie lower. The other methods keep the main one's orientations, which needn't be their lowest, as the functionals differ in how far they favour a denser one. A phase that wasn't found may last in an orientation that fits less well. Two cells' levels are lined up by the mean electrostatic potential at their O atoms. There is no vibrational, surface or interface energy.", "known_errors": ["The checks against measurements give mean differences, for r²SCAN+rVV10 unless another method is named. Our marks were set beforehand. A value's is in brackets, and changes between compositions or stresses have to be within 50% of their size, with 80% going the right way.", "The polar phase's lattice constants, against measured ones of HfO2 with Ce, Y or Zr and of ZrO2: 0.6% off on 16 values (mark 1%). This met our marks.", "The HSE06 gap, against a film of Hf0.5Zr0.5O2: 6% too high on 1 value (mark 10%). This met our marks.", "The tetragonal phase's energy over the monoclinic's at 0 K, against the heats of that change in hot HfO2 and ZrO2: 28% too high on 2 values (mark 30%); the change is 98% off. This missed our marks.", "Whether the dopants with which one lab found a high remanent polarisation (Y, La, Sr, Ba, Nd, Sm and Er) favour polar over monoclinic HfO2, at 6.25%, more than those with a low one (Al, Ga, In, Mg, Co and Ni): 42 of 42 pairs go the right way. This met our marks. The order within either group wasn't tested.", "Which way HfO2's phases move with more Y, Sr, Ba, Mg or Ce, against experiment: 5 of 6 go the right way. This met our marks. The wrong one is Mg's.", "Other dopants weren't checked, nor the effects of vacancies or strain.", "VASP's r²SCAN+rVV10 differs by 6% on 23 energies (of 36 meV per formula unit on average).", "In undoped crystals, on 33 energies (of 47 meV per formula unit on average), the differences from the RPA are 6% for r²SCAN+rVV10, 33% for r²SCAN, 13% for PBEsol, 35% for LDA and 50% for HSE06.", "A doped cell's stress-free phases are searched twice, the second time harder. So a lower form may remain.", "Another quasi-random arrangement of the dopants changed 84 energies between phases by 24% on average, and 28 meV per formula unit at most."], "doubts": ["Some of these results are doubtful; see the notes after them."], "energy_over_the_polar_phase_meV_per_formula_unit": {"monoclinic (P2₁/c)": {"r²SCAN+rVV10": -10.0, "r²SCAN": -25.6, "PBEsol": -25.6, "LDA": -14.3, "HSE06": -31.3, "methods_agree_on_the_sign": "yes"}, "antipolar orthorhombic (Pbca)": {"r²SCAN+rVV10": -52.2, "r²SCAN": -47.9, "PBEsol": -47.6, "LDA": -50.9, "HSE06": -55.9, "methods_agree_on_the_sign": "yes"}, "tetragonal (P4₂/nmc)": {"r²SCAN+rVV10": -7.4, "r²SCAN": -4.0, "PBEsol": -7.6, "LDA": -14.5, "HSE06": -10.7, "methods_agree_on_the_sign": "yes"}, "best-oriented polar": {"r²SCAN+rVV10": -25.2, "r²SCAN": -24.4, "PBEsol": -24.0, "LDA": -25.3, "HSE06": -33.4, "methods_agree_on_the_sign": "yes"}}, "lowest_of_these": {"r²SCAN+rVV10": "antipolar", "r²SCAN": "antipolar", "PBEsol": "antipolar", "LDA": "antipolar", "HSE06": "antipolar"}, "changes": {"from": "HfO2 with Ca on 6.25% of the cation sites and compensating vacancies on 3.12% of the O sites, as a (001) film at 0% biaxial strain", "the monoclinic (P2₁/c) phase's energy over that of the polar phase in the film's named orientation, in meV per formula unit": {"r²SCAN+rVV10": 6.7, "r²SCAN": 5.3, "PBEsol": 7.3, "LDA": 8.8, "HSE06": 6.1, "methods_agree_on_the_sign": "yes"}, "the antipolar orthorhombic (Pbca) phase's energy over that of the polar phase in the film's named orientation, in meV per formula unit": {"r²SCAN+rVV10": -33.1, "r²SCAN": -32.1, "PBEsol": -31.6, "LDA": -33.3, "HSE06": -40.6, "methods_agree_on_the_sign": "yes"}, "the tetragonal (P4₂/nmc) phase's energy over that of the polar phase in the film's named orientation, in meV per formula unit": {"r²SCAN+rVV10": -9.4, "r²SCAN": -8.7, "PBEsol": -9.3, "LDA": -11.4, "HSE06": -10.5, "methods_agree_on_the_sign": "yes", "note": "In the other case the tetragonal cell has lost many of its eighth bonds."}, "the best-oriented polar phase's energy over that of the polar phase in the film's named orientation, in meV per formula unit": {"r²SCAN+rVV10": -25.2, "r²SCAN": -24.4, "PBEsol": -24.0, "LDA": -25.3, "HSE06": -33.4, "methods_agree_on_the_sign": "yes"}, "the polar phase's gap, in eV": {"r²SCAN+rVV10": 0.04, "r²SCAN": 0.03, "PBEsol": 0.02, "LDA": 0.04, "HSE06": 0.05, "methods_agree_on_the_sign": "too close to tell"}, "the polar phase's last filled and first empty levels, in eV": {"HSE06": [0.01, 0.06]}}, "phases": {"polar orthorhombic (Pca2₁)": {"search": "PET-MAD relaxed 17 starts, of which 17 kept this phase, and r²SCAN+rVV10 refined 1.", "r²SCAN+rVV10": {"a_b_c_A": [5.136, 4.922, 5.154], "angles_deg": [89.8, 90.0, 90.0], "volume_per_cation_site_A3": 32.58, "by_element": {"Ca": {"coordination": 5.8, "bond_A": 2.283, "bader_charge_e": 1.57}, "Hf": {"coordination": 6.6, "bond_A": 2.109, "bader_charge_e": 2.72}, "O": {"coordination": 3.4, "bond_A": 2.113, "bader_charge_e": -1.36}}, "mean_anion_shifts_from_fluorite_A": {"tetragonal_along_a": 0.323, "polar_along_c": 0.279, "antipolar_along_c": 0.282}, "mean_stress_in_the_plane_GPa": -9.5, "rms_shift_from_the_pure_phase_A": 0.13}, "r²SCAN": {"a_b_c_A": [5.152, 4.933, 5.167], "angles_deg": [89.8, 90.0, 90.0]}, "PBEsol": {"a_b_c_A": [5.133, 4.921, 5.154], "angles_deg": [89.8, 90.0, 90.0]}, "LDA": {"a_b_c_A": [5.086, 4.881, 5.112], "angles_deg": [89.8, 90.0, 90.0]}, "gap_eV": {"r²SCAN+rVV10": 4.04, "r²SCAN": 4.12, "PBEsol": 3.62, "LDA": 3.59, "HSE06": 5.2}, "lowest_sites_found": [{"what": "anion vacancy", "bonded_sites": ["Ca", "Hf", "Hf"], "nearest_dopant_A": 2.0, "nearest_vacancy_A": 6.8}, {"what": "anion vacancy", "bonded_sites": ["Ca", "Hf", "Hf"], "nearest_dopant_A": 2.0, "nearest_vacancy_A": 6.8}]}, "monoclinic (P2₁/c)": {"search": "PET-MAD relaxed 20 starts, of which 20 kept this phase, and r²SCAN+rVV10 refined 4.", "r²SCAN+rVV10": {"a_b_c_A": [5.136, 4.922, 5.366], "angles_deg": [97.8, 90.0, 90.0], "volume_per_cation_site_A3": 33.6, "by_element": {"Ca": {"coordination": 5.7, "bond_A": 2.242, "bader_charge_e": 1.56}, "Hf": {"coordination": 6.5, "bond_A": 2.102, "bader_charge_e": 2.71}, "O": {"coordination": 3.4, "bond_A": 2.107, "bader_charge_e": -1.36}}, "mean_stress_in_the_plane_GPa": -9.6}, "r²SCAN": {"a_b_c_A": [5.152, 4.933, 5.39], "angles_deg": [97.9, 90.0, 90.0]}, "PBEsol": {"a_b_c_A": [5.133, 4.921, 5.374], "angles_deg": [98.1, 89.9, 90.0]}, "LDA": {"a_b_c_A": [5.086, 4.881, 5.326], "angles_deg": [98.1, 89.9, 90.0]}, "gap_eV": {"r²SCAN+rVV10": 3.96, "r²SCAN": 4.05, "PBEsol": 3.56, "LDA": 3.48, "HSE06": 5.13}, "last_filled_and_first_empty_levels'_shifts_from_the_polar_phase_eV": {"HSE06": [-0.01, -0.08]}, "lowest_sites_found": [{"what": "anion vacancy", "bonded_sites": ["Ca", "Hf", "Hf"], "nearest_dopant_A": 2.0, "nearest_vacancy_A": 4.6}, {"what": "anion vacancy", "bonded_sites": ["Ca", "Hf", "Hf"], "nearest_dopant_A": 2.0, "nearest_vacancy_A": 4.6}]}, "antipolar orthorhombic (Pbca)": {"search": "PET-MAD relaxed 17 starts, of which 17 kept this phase, and r²SCAN+rVV10 refined 1.", "r²SCAN+rVV10": {"a_b_c_A": [5.136, 4.922, 5.249], "angles_deg": [90.0, 89.8, 90.0], "volume_per_cation_site_A3": 33.18, "by_element": {"Ca": {"coordination": 5.8, "bond_A": 2.309, "bader_charge_e": 1.59}, "Hf": {"coordination": 6.6, "bond_A": 2.125, "bader_charge_e": 2.72}, "O": {"coordination": 3.4, "bond_A": 2.129, "bader_charge_e": -1.37}}, "mean_stress_in_the_plane_GPa": -0.4}, "r²SCAN": {"a_b_c_A": [5.152, 4.933, 5.261], "angles_deg": [90.0, 89.8, 90.0]}, "PBEsol": {"a_b_c_A": [5.133, 4.921, 5.248], "angles_deg": [90.0, 89.8, 90.0]}, "LDA": {"a_b_c_A": [5.086, 4.881, 5.205], "angles_deg": [90.0, 89.8, 90.0]}, "gap_eV": {"r²SCAN+rVV10": 4.17, "r²SCAN": 4.25, "PBEsol": 3.75, "LDA": 3.69, "HSE06": 5.31}, "last_filled_and_first_empty_levels'_shifts_from_the_polar_phase_eV": {"HSE06": [-0.09, 0.02]}, "lowest_sites_found": [{"what": "anion vacancy", "bonded_sites": ["Ca", "Hf", "Hf"], "nearest_dopant_A": 2.0, "nearest_vacancy_A": 6.5}, {"what": "anion vacancy", "bonded_sites": ["Ca", "Hf", "Hf"], "nearest_dopant_A": 2.0, "nearest_vacancy_A": 6.5}]}, "tetragonal (P4₂/nmc)": {"search": "PET-MAD relaxed 26 starts, of which 26 kept this phase, and r²SCAN+rVV10 refined 3.", "r²SCAN+rVV10": {"a_b_c_A": [5.136, 4.922, 5.143], "angles_deg": [89.9, 88.6, 90.0], "volume_per_cation_site_A3": 32.5, "by_element": {"Ca": {"coordination": 7.1, "bond_A": 2.37, "bader_charge_e": 1.59}, "Hf": {"coordination": 6.7, "bond_A": 2.118, "bader_charge_e": 2.72}, "O": {"coordination": 3.4, "bond_A": 2.126, "bader_charge_e": -1.37}}, "mean_stress_in_the_plane_GPa": -8.2, "rms_shift_from_the_pure_phase_A": 0.4, "share_of_Hf_and_Zr_with_eight_bonds_of_those_that_vacancies_allow": 0.36}, "r²SCAN": {"a_b_c_A": [5.152, 4.933, 5.155], "angles_deg": [89.8, 88.6, 90.0]}, "PBEsol": {"a_b_c_A": [5.133, 4.921, 5.141], "angles_deg": [89.9, 88.5, 90.0]}, "LDA": {"a_b_c_A": [5.086, 4.881, 5.096], "angles_deg": [89.9, 88.5, 90.0]}, "gap_eV": {"r²SCAN+rVV10": 4.57, "r²SCAN": 4.61, "PBEsol": 4.04, "LDA": 4.0, "HSE06": 5.72}, "last_filled_and_first_empty_levels'_shifts_from_the_polar_phase_eV": {"HSE06": [0.12, 0.64]}, "lowest_sites_found": [{"what": "anion vacancy", "bonded_sites": ["Ca", "Hf", "Hf", "Hf"], "nearest_dopant_A": 2.1, "nearest_vacancy_A": 3.2}, {"what": "anion vacancy", "bonded_sites": ["Ca", "Hf", "Hf", "Hf"], "nearest_dopant_A": 2.0, "nearest_vacancy_A": 3.2}]}, "best-oriented polar": {"search": "PET-MAD relaxed 17 starts, of which 17 kept this phase, and r²SCAN+rVV10 refined 1.", "r²SCAN+rVV10": {"a_b_c_A": [5.136, 4.922, 5.267], "volume_per_cation_site_A3": 33.29, "by_element": {"Ca": {"coordination": 5.8, "bond_A": 2.302, "bader_charge_e": 1.58}, "Hf": {"coordination": 6.6, "bond_A": 2.121, "bader_charge_e": 2.72}, "O": {"coordination": 3.4, "bond_A": 2.125, "bader_charge_e": -1.37}}, "mean_stress_in_the_plane_GPa": -1.7}, "r²SCAN": {"a_b_c_A": [5.152, 4.933, 5.283]}, "PBEsol": {"a_b_c_A": [5.133, 4.921, 5.265]}, "LDA": {"a_b_c_A": [5.086, 4.881, 5.218]}, "gap_eV": {"r²SCAN+rVV10": 4.04, "r²SCAN": 4.13, "PBEsol": 3.63, "LDA": 3.59, "HSE06": 5.19}, "last_filled_and_first_empty_levels'_shifts_from_the_polar_phase_eV": {"HSE06": [-0.04, -0.04]}}, "non-polar orthorhombic (Pbcn)": {"not_found": "It wasn't found without stress, so it wasn't tried as a film."}}, "r²SCAN+rVV10_structure_of_the_polar_phase": {"cell_A": [[10.272, 0.0, 0.0], [0.0, 9.844, 0.0], [-0.001, 0.037, 10.308]], "fractional_positions": {"Ca": "0.0111 0.0015 0.0107; 0.2391 0.5057 0.2553", "Hf": "0.0188 0.0117 0.4946; 0.9841 0.2450 0.2473; 0.9813 0.2410 0.7493; 0.0169 0.5155 0.0039; 0.0191 0.5096 0.4981; 0.9871 0.7400 0.2532; 0.9899 0.7340 0.7337; 0.2345 0.0167 0.2537; 0.2290 0.0069 0.7470; 0.2571 0.2321 0.9827; 0.2669 0.2400 0.5038; 0.2324 0.5082 0.7488; 0.2656 0.7431 0.9964; 0.2685 0.7424 0.4974; 0.5168 0.0120 0.0034; 0.5190 0.0082 0.5022; 0.5005 0.2354 0.2604; 0.4843 0.2398 0.7509; 0.5078 0.5087 0.9973; 0.5147 0.5141 0.4985; 0.4781 0.7423 0.2489; 0.4819 0.7417 0.7489; 0.7426 0.0103 0.2468; 0.7355 0.0121 0.7486; 0.7690 0.2421 0.9990; 0.7706 0.2421 0.5008; 0.7307 0.5100 0.2531; 0.7324 0.5103 0.7540; 0.7487 0.7355 0.0097; 0.7658 0.7421 0.5017", "O": "0.1408 0.1573 0.1284; 0.1229 0.1578 0.3749; 0.1281 0.1477 0.6225; 0.1226 0.1531 0.8656; 0.0620 0.4118 0.1729; 0.1841 0.4130 0.4551; 0.0616 0.4165 0.6878; 0.1877 0.4166 0.9394; 0.1178 0.6700 0.1147; 0.1192 0.6528 0.3781; 0.1328 0.6476 0.6215; 0.1151 0.6452 0.8684; 0.0660 0.9216 0.2191; 0.1930 0.9224 0.4418; 0.0622 0.9120 0.6778; 0.1774 0.9007 0.9143; 0.3840 0.1364 0.1265; 0.3757 0.1070 0.3750; 0.3831 0.1038 0.6251; 0.3692 0.0961 0.8743; 0.4270 0.3463 0.4190; 0.3150 0.3348 0.6874; 0.4298 0.3374 0.9313; 0.3816 0.6127 0.1185; 0.3767 0.6132 0.3797; 0.3800 0.6022 0.6254; 0.3658 0.6056 0.8718; 0.3215 0.8559 0.1687; 0.4346 0.8461 0.4250; 0.3178 0.8388 0.6780; 0.4401 0.8413 0.9289; 0.6353 0.1459 0.1269; 0.6268 0.1439 0.3777; 0.6315 0.1503 0.6257; 0.6166 0.1466 0.8783; 0.5441 0.4125 0.1806; 0.6773 0.4081 0.4279; 0.5656 0.4137 0.6842; 0.6834 0.4170 0.9342; 0.6251 0.6429 0.1293; 0.6197 0.6509 0.3759; 0.6314 0.6468 0.6269; 0.6136 0.6466 0.8764; 0.5741 0.9097 0.1777; 0.6878 0.9117 0.4287; 0.5683 0.9111 0.6788; 0.6963 0.9137 0.9319; 0.8782 0.1167 0.1296; 0.8722 0.1039 0.3754; 0.8812 0.1037 0.6221; 0.8645 0.1110 0.8699; 0.8077 0.3425 0.1826; 0.9320 0.3425 0.4276; 0.8132 0.3419 0.6779; 0.9284 0.3522 0.9232; 0.8724 0.6024 0.1259; 0.8663 0.6051 0.3740; 0.8803 0.6004 0.6251; 0.8704 0.6421 0.8799; 0.8307 0.8489 0.1596; 0.9347 0.8361 0.4395; 0.8182 0.8390 0.6871"}}, "notes_on_the_results": {"doubts": ["The cell that is listed as tetragonal is so only on average. It has distorted with the cell's own period, and only 36% of the Hf and Zr that could have eight bonds keep them. An undistorted tetragonal phase would lie higher."]}, "run_times": ["one phase's search with PET-MAD, and its r²SCAN+rVV10 relaxations in our DFT code, 5 runs (94 atoms): 1,249 to 2,254 s each on 4 vCPUs (AMD EPYC).", "one phase's search with PET-MAD, and its r²SCAN+rVV10 relaxations in our DFT code, 5 runs (94 atoms): 1,727 to 3,392 s each on 8 vCPUs (AMD EPYC).", "tighter r²SCAN+rVV10 relaxations of the phases in our DFT code, 6 runs (94 atoms): 57 to 240 s each on 8 vCPUs (AMD EPYC 9755, Intel Xeon).", "one phase's r²SCAN+rVV10 relaxations in our DFT code as a clamped film, with starts and steps from PET-MAD, 5 runs (94 atoms): 122 to 761 s each on 8 vCPUs (AMD EPYC, AMD EPYC 9755, Intel Xeon).", "r²SCAN+rVV10 single points in our DFT code, with a search for lower electronic states and Bader charges (94 atoms): 2,363 s on 8 vCPUs (AMD EPYC 9755).", "the phases, bands and saddle relaxed again in r²SCAN, in our DFT code, with steps from PET-MAD (94 atoms): 2,367 s on 8 vCPUs (AMD EPYC 9755).", "tighter r²SCAN relaxations of the phases in our DFT code (94 atoms): 305 s on 8 vCPUs (AMD EPYC 9755).", "r²SCAN single points in our DFT code, with a search for lower electronic states (94 atoms): 1,287 s on 8 vCPUs (AMD EPYC 9755).", "the phases, bands and saddle relaxed again in PBEsol, in our DFT code, with steps from PET-MAD (94 atoms): 1,838 s on 8 vCPUs (AMD EPYC 9755).", "tighter PBEsol relaxations of the phases in our DFT code (94 atoms): 282 s on 8 vCPUs (AMD EPYC 9755).", "PBEsol single points in our DFT code, with a search for lower electronic states (94 atoms): 273 s on 8 vCPUs (AMD EPYC 9755).", "the phases, bands and saddle relaxed again in LDA, in our DFT code, with steps from PET-MAD (94 atoms): 2,299 s on 8 vCPUs (AMD EPYC 9755).", "tighter LDA relaxations of the phases in our DFT code (94 atoms): 253 s on 8 vCPUs (AMD EPYC 9755).", "LDA single points in our DFT code, with a search for lower electronic states (94 atoms): 243 s on 8 vCPUs (AMD EPYC 9755).", "HSE06 single points in our DFT code, with a search for lower electronic states, 2 runs (94 atoms): 14 to 77 s each on one H100."]}